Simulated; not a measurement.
{"formula": "GdPu2H8", "space_group": "Immm", "property": "Bader charges", "method": {"name": "r²SCAN, with Bader's analysis of the density", "program": "our DFT code", "known_error": "In our tests on over 100 crystals, our DFT code's and VASP's mean charges of an element differed by 0.01 e in the median, and by about 0.3 e at most, in perchlorates, where our DFT code's match a calculation with all the electrons."}, "notes": ["Sites are numbered by element in the order of the structure's list, and are given only where an element's atoms differ by 0.05 e or more.", "A Bader charge is not an oxidation state: in a salt it's usually smaller, and in an alloy it also counts how the atoms share the space.", "Our own script averages the atoms' charges, and gives any maximum of the density on a bond between two like atoms of a non-metal or metalloid to those atoms.", "Electrons between the atoms, as in an electride, count as an atom's unless the density has a maximum there.", "The values leave out spin–orbit coupling.", "The remaining notes are on the crystal's structure and ground state.", "A partly filled 5f shell has several states in r²SCAN, and a calculation can end in one that is up to 0.1 eV per atom above the lowest, with another gap and another ranking of the magnetic orders. In our tests, r²SCAN's volumes for metals with moments on plutonium ran from 6% too small to 10% too large.", "The ground state's moments on plutonium are the spins alone, without the orbital moments that spin–orbit coupling brings. The real moments on plutonium, and their order, may be quite different, and in many such metals they vanish.", "DFT can miss strong correlation in the 5f bands of plutonium, so the real states at the Fermi level may be quite different.", "r²SCAN can give a metal moments that are too large, or that the real one lacks, and can choose the wrong order."], "values": {"mean_charges_e": {"Gd": 1.82, "Pu": 1.59, "H": -0.62}, "charges_of_unlike_sites_e": {"H1": -0.66, "H2": -0.55, "H3": -0.64}, "mean_basin_volumes_Å3": {"Gd": 16.3, "Pu": 19.3, "H": 7.1}}, "structure": {"cell": {"a": 3.765, "b": 5.273, "c": 11.261}, "sites": [["Gd", "2a", 0, 0, 0], ["Pu", "4i", 0, 0, 0.3246], ["H", "4h", 0, 0.2339, 0.5], ["H", "4j", 0.5, 0, 0.1729], ["H", "8l", 0, 0.2617, 0.1547]], "relaxed_in": "r²SCAN", "starting_structure": "a guess, made by putting other elements into another crystal's structure, and relaxing or resizing it with learned potentials"}, "ground_state": {"method": "r²SCAN", "program": "our DFT code", "energy_above_hull_meV_per_atom": 7, "magnetic_order": "antiferromagnetic"}, "notes_on_the_results": {"notes": ["The remaining notes are on the crystal's structure and ground state.", "Spin–orbit coupling takes the ground state's density of states at the Fermi level from 0.30 to 0.41 per eV per atom."]}, "run_times": {"this_property": ["Our DFT code, r²SCAN single point with Bader charges (22 atoms, 480 k-points, spin-polarised): 1.8 min on 16 vCPUs (Intel Xeon)."]}}